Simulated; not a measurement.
{"formula": "MgMn2Br6", "space_group": "C2/m", "property": "altermagnetism and spin splitting", "method": {"name": "r²SCAN+U+rVV10 (U = 1.7 eV on Mn)", "program": "dft", "known_error": "Its classing of a given order agreed with a second analysis for all 137 antiferromagnets in our tests, so it is as sure as the calculated order and structure."}, "notes": ["These values belong to the calculated collinear order, which may well not be the real one, and another order would have others.", "The remaining notes are on the crystal's structure and ground state.", "In our tests on five chlorides and bromides, the gap in r²SCAN with a U was up to 1.5 eV too narrow.", "r²SCAN+U+rVV10 can choose the wrong magnetic order, or give one to a crystal that really has none."], "values": {"is_altermagnet": false, "largest_spin_moment_within_a_sphere_μB": 4.56}, "structure": {"cell": {"a": 16.757, "b": 3.85, "c": 7.688, "beta": 103.1}, "sites": [["Mg", "2a", 0, 0, 0], ["Mn", "4i", 0.3337, 0, 0.6672], ["Br", "4i", 0.1638, 0, 0.0865], ["Br", "4i", 0.1684, 0, 0.5789], ["Br", "4i", 0.4987, 0, 0.7576]], "relaxed_in": "r²SCAN+U+rVV10 (U = 1.7 eV on Mn)", "starting_structure": "a calculated one from the Alexandria database"}, "ground_state": {"method": "r²SCAN+U+rVV10", "program": "dft", "energy_above_hull_meV_per_atom": 0, "magnetic_order": "antiferromagnetic"}, "notes_on_the_results": {"notes": ["In the calculated order, spins are parallel out to 3.86 Å, and opposed in 3/4 of the Mn–Mn pairs at 6.65 Å and in none at 6.68 Å. The real crystal's pattern can be another.", "It isn't an altermagnet, since a translation takes one spin's atoms to the other's, which makes the two spins' bands the same at every k-point. None of the orders that were searched is one."]}}